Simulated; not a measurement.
{"formula": "CoZr3S6", "space_group": "R-3", "property": "electric field gradients and quadrupole couplings", "method": {"name": "r²SCAN", "program": "dft", "known_error": "In our tests on 74 crystals, none a known magnet or with a U, 83 quadrupole couplings lay typically 10% from the measured ones, but small ones can be far off, and in four salts with nearly degenerate d orbitals Fe's Mössbauer splittings were mostly 1.6 to 3 times too large."}, "notes": ["The gradients are for atoms at rest. Vzz is the tensor's principal value of largest size. A coupling is the size of eQVzz/h, for the isotope's tabulated quadrupole moment Q (Stone, IAEA, INDC(NDS)-0833, 2021). A site's number counts its element's sites in the structure's order.", "The gradients are those of the magnetic state, whose order, uneven filling of the orbitals or slight distortion can give a site a gradient or an asymmetry that the structure's symmetry forbids. Where it makes a site's atoms differ, the largest is given. An NQR line leaves out the hyperfine field of that order, which would split it.", "The remaining notes are on the crystal's structure and ground state.", "Without a U, r²SCAN can turn an insulating sulfide or selenide with moments into a metal, as r²SCAN did GaV₄S₈ in our tests, though most such metals had no gap in HSE06 either.", "r²SCAN can give a metal moments that are too large, or that the real one lacks, and can choose the wrong order.", "r²SCAN puts the magnetic metals Cr, Fe and Co too low in energy beside many of their compounds, so this crystal's energy above the hull may be too high."], "caution": "Some of these results are doubtful; see the notes after them.", "values": {"sites": {"Co": {"Vzz_1e21_V_per_m2": 1.7, "asymmetry": 0.0, "Vzz_axis": "along c", "isotope": "59Co", "quadrupole_coupling_size_MHz": 17.3, "highest_NQR_line_MHz": 3.7}, "Zr1": {"Vzz_1e21_V_per_m2": -2.32, "asymmetry": 0.0, "isotope": "91Zr", "quadrupole_coupling_size_MHz": 9.87, "highest_NQR_line_MHz": 2.96}, "Zr2": {"Vzz_1e21_V_per_m2": -3.36, "asymmetry": 0.0, "isotope": "91Zr", "quadrupole_coupling_size_MHz": 14.3, "highest_NQR_line_MHz": 4.29}, "S": {"Vzz_1e21_V_per_m2": 3.01, "asymmetry": 0.49, "isotope": "33S", "quadrupole_coupling_size_MHz": 5.05, "highest_NQR_line_MHz": 2.62}}}, "structure": {"cell": {"a": 6.27, "c": 17.457}, "sites": [["Co", "3a", 0, 0, 0], ["Zr", "3b", 0, 0, 0.5], ["Zr", "6c", 0, 0, 0.1711], ["S", "18f", 0.0044, 0.3275, 0.0801]], "relaxed_in": "r²SCAN", "starting_structure": "a guess, made by putting other elements into a known structure and scaling its cell"}, "ground_state": {"method": "r²SCAN", "program": "dft", "energy_above_hull_meV_per_atom": 23, "magnetic_order": "ferromagnetic", "kind_of_order_is_decided_in_this_method": false}, "notes_on_the_results": {"notes": ["By Löwdin's projections, Co's d orbitals hold 7.75 electrons, and dxy + dx²−y² − (dxz + dyz)/2 − dz² is +0.06, with z along the axis of Vzz. These counts move charge from anions to cations, so they compare only between sites with like neighbours, and to about 0.03 electron. A positive imbalance makes Vzz more positive, but uneven p orbitals, which aren't counted, often outweigh it.", "At Zr1, Zr2 and S, a coarser mesh of k-points may change the gradient by up to a quarter, or by 0.04 × 10²¹ V/m² where it is small.", "The remaining notes are on the crystal's structure and ground state.", "The magnetic order is undecided, since the lowest states are too close to rank with confidence."]}, "run_times": {"this_property": ["r²SCAN single point with electric field gradients, 2 runs (10 atoms, spin-polarised): 36 s (10×10×10 k-mesh) and 71 s (13×13×13 k-mesh) on 16 vCPUs.", "r²SCAN single point (10 atoms, 8×8×8 k-mesh, spin-polarised): 33 s on 16 vCPUs (AMD EPYC).", "Together these used 37 vCPU-minutes."]}}